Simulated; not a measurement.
{"formula": "Sc3Hf2Al3", "space_group": "Immm", "property": "orbital make-up of the electronic states", "method": {"name": "r²SCAN, with Löwdin's projections of the states", "program": "our DFT code", "known_error": "In our tests on 61 crystals, our DFT code and VASP agreed within 0.05 eV on a centre and 1 point on a share nine times in ten, but another choice of orbitals often changes a share by 10 to 60% of itself, and typically moves a centre by 0.1 eV, or by 0.3 for an early metal's d and 0.7 for a metal's p."}, "notes": ["Our DFT code projects the states on free atoms' orbitals, made orthogonal by Löwdin's method, and our own script averages over energy, so counts and shares are approximate.", "A shell's centre is the mean energy of the middle 80% of its filled states, over all its element's atoms, and its marks are the means around their 10% and 90% points. Its count includes its share of the bonds, so a formally empty shell has one too.", "Energies are from the Fermi level, and states are counted down to −17 eV. A shell may have gaps between its marks, so its centre is a mean and needn't be a level. Weight in a distant band can pull a mark far out, and the centre too.", "Densities of states are of both spins, and are converged to about 5%, except beside narrow peaks and in dips. Those at the Fermi level are averaged over about 0.1 eV, so beside a steep edge they take in its tail.", "The rest of the states lies in shells that aren't named, such as most elements' outer s, or in no orbital, as between the atoms. Most metals' empty p shells aren't projected on, so their neighbours' counts and shares take in part of that weight.", "The d shell of Sc is wide enough to take in part of the neighbours' states, so its weight in the filled states and at the Fermi level can be too high.", "These states are calculated without spin–orbit coupling, which would split Hf 5d."], "structure": {"cell": {"a": 3.337, "b": 4.886, "c": 19.83}, "sites": [["Sc", "2a", 0, 0, 0], ["Sc", "4j", 0.5, 0, 0.3757], ["Hf", "4i", 0, 0, 0.2383], ["Al", "2c", 0.5, 0.5, 0], ["Al", "4j", 0.5, 0, 0.1202]], "relaxed_in": "r²SCAN", "starting_structure": "a calculated one from the Alexandria database"}, "values": {"filled_shells": {"Sc 3d": {"electrons_per_atom": 1.9, "centre_eV": -1.65, "lower_mark_eV": -4.5, "upper_mark_eV": -0.2}, "Hf 5d": {"electrons_per_atom": 3.1, "centre_eV": -1.77, "lower_mark_eV": -3.8, "upper_mark_eV": -0.4}, "Al 3p": {"electrons_per_atom": 2.4, "centre_eV": -2.57, "lower_mark_eV": -5.5, "upper_mark_eV": -0.8}}, "states_at_the_fermi_level_per_eV_per_atom": 0.55, "mean_states_per_eV_per_atom_in_ranges_from_the_fermi_level": {"−1.5 to 0 eV": 0.67, "−0.3 to 0 eV": 0.7, "0 to 0.3 eV": 0.6, "0 to 1.5 eV": 1.06}, "shares_at_the_fermi_level_percent": {"Hf 5d": 39, "Sc 3d": 39, "Al 3p": 13, "the rest": 9}, "states_at_the_fermi_level_per_eV_per_atom_of_its_element": {"Sc 3d": 0.57, "Hf 5d": 0.88, "Al 3p": 0.19}}, "ground_state": {"method": "r²SCAN", "program": "our DFT code", "energy_above_hull_meV_per_atom": 86, "magnetic_order": "none"}, "notes_on_the_results": {"notes": ["Within 1.5 eV of the Fermi level the density of states, per eV and atom and averaged over about 0.1 eV, is highest (1.60) at the upper end of that range. Within 1.5 eV of the Fermi level it is lowest (0.54) at −1.10 eV."]}, "run_times": {"this_property": ["Our DFT code, r²SCAN single point with density of states (8 atoms, 11×11×11 k-mesh, 20×20×20 k-mesh for the density of states): 82 s on 16 vCPUs (Intel Xeon)."]}}